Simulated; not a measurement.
{"formula": "Cu2HgSiSeS3", "space_group": "Cm", "property": "large polarons", "method": {"name": "r²SCAN, by Fröhlich's model and Feynman's solution of it, from the band masses, the Born charges and the vibrations at Γ", "program": "dft", "known_error": "In our tests on six simple semiconductors and halides, the electrons' coupling lay within 20% of the value that follows from measurements in five (listed by Devreese, arXiv:cond-mat/0004497) and was half of it in CuCl (whose measured phonon we took from memory), and holes, edges of d or f bands and compounds of Pb, Bi or Po weren't tested."}, "notes": ["Spin–orbit coupling is left out. Where an edge is made of the levels of Hg or Se, other than s levels, it can change that carrier's mass severalfold, and the other values change with the mass.", "Masses are in electron masses, at the polar phonons' energy from each band edge, and α is the Fröhlich coupling. The model leaves out short-range forces, which can trap a carrier whatever its α.", "Here k is in the reciprocal vectors of the cell that is given.", "The remaining notes are on the crystal's structure and ground state.", "r²SCAN puts Cu's and Ag's filled d levels too high, so such a compound's gap is typically 0.6 to 1.1 eV too narrow, and can close."], "caution": "Some of these results are doubtful; see the notes after them.", "values": {"electron_frohlich_coupling": null, "electron_polaron_binding_meV": null, "electron_polaron_mass_m_e": null, "hole_frohlich_coupling": null, "hole_polaron_binding_meV": null, "hole_polaron_mass_m_e": null, "mean_longitudinal_polar_phonon_meV": null}, "structure": {"cell": {"a": 7.843, "b": 7.825, "c": 6.487, "beta": 126.53}, "sites": [["Cu", "4b", 0, 0.2352, 0], ["Hg", "2a", 0.4923, 0, 0.488], ["Si", "2a", 0.9786, 0, 0.4771], ["Se", "2a", 0.3418, 0, 0.7573], ["S", "2a", 0.8973, 0, 0.7409], ["S", "4b", 0.3579, 0.2832, 0.2236]], "relaxed_in": "r²SCAN", "starting_structure": "a calculated one from the Open Quantum Materials Database"}, "ground_state": {"method": "r²SCAN", "program": "dft", "energy_above_hull_meV_per_atom": 30, "magnetic_order": "none"}, "notes_on_the_results": {"notes": ["A polar vibration is so soft that the coupling depends on small errors in the forces. The lowest polar one lies at 39 cm⁻¹, and its kinetic energy is 51% Hg, 29% Cu and 13% Se. Adding (2.5 meV)² to the square of each vibration's energy changes the coupling by more than our limit of 8%.", "ε∞ is 8.92 and ε₀ is 13.8, and 1/ε∞ − 1/ε₀, as a mean over directions, is 0.0394. The longitudinal polar modes that screen most lie between 6 and 62 meV. One mean stands for them only roughly. Of all this, only ε∞ counts as a value.", "Electrons, at Γ: the conductivity mass is 0.16, and α uses ⟨√m⟩² = 0.16. Summed over the polar modes, α is 0.44, and with a mean phonon of 20 meV the length √(ħ/2mω) is 34.7 Å. The polaron is bound by 9.0 meV, and its mass is 0.17. None of these numbers for the electrons counts as a value, since they rest on that soft vibration.", "Holes, at Γ: the conductivity mass is 0.57, and α uses ⟨√m⟩² = 0.82, over 2 bands. Summed over the polar modes, α is 1.05, and with a mean phonon of 20 meV the length √(ħ/2mω) is 15.2 Å. The polaron is bound by 21.3 meV, and its mass is 0.80. With the band's anisotropy, the coupling is taken to add to the polaron's mass as α = 1.83 would in a round band. By direction and band, the masses run from about 0.13 to 3.0 or more, so one mass stands for them only roughly. Another valley at the zone-boundary point k = (1, 0, −0.5), 0.08 eV further from the gap, is left out. None of these numbers for the holes counts as a value, since they rest on that soft vibration.", "With so narrow a calculated gap, ε∞ and a light band's mass can be far off, and the polarons' values with them."]}, "run_times": {"this_property": ["r²SCAN DFPT Γ-point phonons, permittivity and Born charges with their ground state (8 atoms, 245 k-points, further k-points of its own for the field's response): 2.6 min on 16 vCPUs (AMD EPYC).", "r²SCAN single point with band energies, 4 runs (8 atoms, 128 k-points): from 18 s (bands at 15 k-points) to 28 s (bands at 105 k-points) on 4 vCPUs (AMD EPYC), summing to 86 s.", "Together these used 47 vCPU-minutes."]}}